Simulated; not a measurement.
{"formula": "Ca4MgSi2N6", "space_group": "Fddd", "property": "Seebeck coefficient against doping and temperature", "of": {"carriers": "electrons"}, "method": {"name": "Boltzmann equation at a constant relaxation time, on HSE06's bands with spin–orbit coupling, as our own script fitted them to its levels and r²SCAN's", "program": "The DFT code and BoltzTraP2 26.3.1", "known_error": "In our only tests with gaps over 1 eV in r²SCAN, on three oxides and TiCoSb, whose gaps reach 2.2 eV, it fell short of all 14 measured coefficients, typically by a third."}, "notes": ["BoltzTraP2 interpolated the bands from 172 k-points that symmetry leaves distinct, and misses further points near the edges by about 3 meV.", "Each mass is that of one parabolic band with as many electrons and the same conductivity or Seebeck coefficient.", "The values without an axis are for grains of all orientations side by side.", "While one sign of carrier conducts, the coefficient depends on how the relaxation time changes with energy, and not on its length. The second set of values has scattering in proportion to the density of states, which in doped crystals missed measurements by more, nearly always falling short, and sometimes had the wrong sign.", "Doping only moves the Fermi level in the static crystal's bands, which is crude at 10²¹ per cm³. Phonon drag and polarons are left out, and whether the crystal can be so doped or so heated isn't calculated.", "The remaining notes are on the crystal's structure and ground state.", "The gap in r²SCAN is typically 20 to 30% too narrow, by our tests."], "caution": "Some of these results are doubtful; see the notes after them.", "values": {"seebeck_coefficient_microvolt_per_K": null}, "structure": {"origin_choice": 2, "cell": {"a": 7.559, "b": 9.624, "c": 19.273}, "sites": [["Ca", "16g", 0.125, 0.125, 0.2876], ["Ca", "16g", 0.125, 0.125, 0.4729], ["Mg", "8a", 0.125, 0.125, 0.125], ["Si", "16e", 0.4682, 0.125, 0.125], ["N", "16f", 0.125, 0.4852, 0.125], ["N", "32h", 0.0884, 0.371, 0.4481]], "relaxed_in": "r²SCAN", "starting_structure": "a guess, made by putting other elements into another crystal's structure, and relaxing or resizing it with learned potentials"}, "ground_state": {"method": "r²SCAN", "program": "dft", "energy_above_hull_meV_per_atom": 0, "magnetic_order": "none"}, "notes_on_the_results": {"notes": ["The fit to HSE06's levels misses by more than our check allows. So the figures are only a guide, and aren't counted as this crystal's values.", "The bands are r²SCAN's, corrected by a fit to HSE06's own levels at 60 k-points. Near the edges the fit misses a point that is left out of it by about 34 meV, on average.", "The bands have a gap of 3.65 eV, against a gap of 3.06 eV in r²SCAN with spin–orbit coupling.", "Within 0.3 eV of their bottom, the conduction bands have minima at Γ (one valley) and at a point near k = (0, 0.17, 0) (2 valleys, 0.24 eV higher). Here k is in the reciprocal axes of the conventional cell. Near the conduction band's bottom the fit misses one of HSE06's own levels by 79 meV, so a valley there may be only the fit's, and the electrons' masses and coefficients may be well off. Valleys with a barrier of under 15 meV between them count as one.", "The highest power factor is sought among the dopings of 10¹⁷ to 10²¹ per cm³ that give the coefficient the carriers' own sign, and leave the Fermi level within 0.5 eV of the gap. At 300 K it is still rising at one of those limits. At 300 and 600 K its coefficient is under 100 μV/K in size, so the carriers' own conduction of heat would leave a poor thermoelectric."]}, "run_times": {"this_property": ["r²SCAN+SOC single point with band energies, 8 runs (26 atoms, 32 k-points): from 22 s (bands at 9 k-points) to 2.2 min (bands at 67 k-points) on 16 vCPUs (Intel Xeon), summing to 8.4 min.", "Gaussian-process model of a hybrid's correction to the bands, 5 runs: 1 to 3 s each on 4 vCPUs (AMD EPYC), summing to 11 s.", "HSE06+SOC single point with band energies, 8 runs (26 atoms, 15 k-points, light settings): from 47 s to 2.7 min (both of those: bands at 6 k-points) on 32 vCPUs, summing to 14 min.", "BoltzTraP2, band interpolation and Boltzmann transport (26 atoms, 15 bands, 172 irreducible k-points): 12 s on 4 vCPUs (AMD EPYC).", "BoltzTraP2, band interpolation and search for valleys (26 atoms, 15 bands, 172 irreducible k-points): 6 s on 4 vCPUs (AMD EPYC).", "Together these used 9.9 vCPU-hours."]}}